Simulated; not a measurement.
{"formula": "W2Mo5", "space_group": "C2/m", "property": "electric field gradients and quadrupole couplings", "method": {"name": "r²SCAN", "program": "dft", "known_error": "In our tests on 74 crystals, 83 quadrupole couplings of various elements lay typically 10% from the measured ones, and within 25% four times in five, though small ones can be far off."}, "notes": ["The gradients are for atoms at rest. Vzz is the tensor's principal value of largest size. A coupling is the size of eQVzz/h, for the isotope's tabulated quadrupole moment Q (Stone, IAEA, INDC(NDS)-0833, 2021). A site's number counts its element's sites in the structure's order.", "Spin–orbit coupling is left out, which can move the gradients at and beside W. In our tests it moved some heavy elements' by next to nothing, and Bi's in Bi₂Se₃ by over half.", "We haven't compared a gradient at W with measurement, so the known error doesn't cover it."], "caution": "Some of these results are doubtful; see the notes after them.", "structure": {"cell": {"a": 9.981, "b": 3.156, "c": 7.057, "beta": 98.18}, "sites": [["W", "4i", 0.4284, 0, 0.2858], ["Mo", "2a", 0, 0, 0], ["Mo", "4i", 0.1427, 0, 0.4281], ["Mo", "4i", 0.2858, 0, 0.8572]], "relaxed_in": "r²SCAN", "starting_structure": "a guess, made by putting other elements into another crystal's structure, and relaxing or resizing it with learned potentials"}, "values": {"sites": {"W": {"Vzz_1e21_V_per_m2": -0.77, "asymmetry": 0.09}, "Mo1": {"Vzz_1e21_V_per_m2": 1.69, "asymmetry": 0.6, "Vzz_axis": "at 35° to its shortest bond (to Mo)", "isotope": "95Mo", "quadrupole_coupling_size_MHz": 0.9, "highest_NQR_line_MHz": 0.254}, "Mo2": {"Vzz_1e21_V_per_m2": 0.3, "asymmetry": 0.98, "isotope": "95Mo", "quadrupole_coupling_size_MHz": 0.159, "highest_NQR_line_MHz": 0.042}, "Mo3": {"Vzz_1e21_V_per_m2": -0.85, "asymmetry": 0.74, "Vzz_axis": "at 35° to its shortest bond (to Mo)", "isotope": "95Mo", "quadrupole_coupling_size_MHz": 0.454, "highest_NQR_line_MHz": 0.125}}}, "ground_state": {"method": "r²SCAN", "program": "dft", "energy_above_hull_meV_per_atom": 3, "magnetic_order": "none"}, "notes_on_the_results": {"notes": ["At Mo2, a coarser mesh of k-points changes the gradient by 13%.", "By Löwdin's projections, Mo1's d orbitals hold 5.27 electrons, and dxy + dx²−y² − (dxz + dyz)/2 − dz² is +0.04, with z along the axis of Vzz; Mo2's d orbitals hold 5.27 electrons, and dxy + dx²−y² − (dxz + dyz)/2 − dz² is +0.01, with z along the axis of Vzz; Mo3's d orbitals hold 5.25 electrons, and dxy + dx²−y² − (dxz + dyz)/2 − dz² is −0.01, with z along the axis of Vzz. These counts move charge from anions to cations, so they compare only between sites with like neighbours, and to about 0.03 electron. A positive imbalance makes Vzz more positive, but uneven p orbitals, which aren't counted, often outweigh it.", "At W, a coarser mesh of k-points may change the gradient by up to a quarter, or by 0.04 × 10²¹ V/m² where it is small.", "Where the asymmetry is near 1, Vzz's sign and axis say little."]}, "run_times": {"this_property": ["r²SCAN single point with electric field gradients, 2 runs (7 atoms): 15 s (1,800 k-points) and 27 s (3,888 k-points) on 16 vCPUs (AMD EPYC).", "r²SCAN single point (7 atoms, 960 k-points): 10 s on 16 vCPUs (AMD EPYC).", "Together these used 14 vCPU-minutes."]}}